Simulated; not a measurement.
{"formula": "TaNbO2N2", "space_group": "C2/m", "property": "effective masses", "method": {"name": "r²SCAN without spin–orbit coupling or phonons, as the bare bands' conductivity masses, averaged over each edge's carriers at 300 K", "program": "The DFT code and BoltzTraP2 26.3.1", "known_error": "In our tests against HSE06 with spin–orbit coupling, r²SCAN's mean masses were 8% off for the electrons of 12 semiconductors and 13% off for the holes of nine, which were mostly too light."}, "notes": ["A carrier's mass is the harmonic mean over directions.", "The distance to the next band is the least at one k-point, among the states within 0.1 eV of the edge.", "Coordinates of k are in the reciprocal axes of the conventional cell.", "The remaining notes are on the crystal's structure and ground state.", "The gap in r²SCAN is typically 20 to 30% too narrow, by our tests."], "caution": "Some of these results are doubtful; see the notes after them.", "structure": {"cell": {"a": 13.086, "b": 3.855, "c": 6.746, "beta": 107.77}, "sites": [["Ta", "4i", 0.1046, 0, 0.211], ["Nb", "4i", 0.1857, 0, 0.8065], ["O", "4i", 0.1411, 0, 0.5068], ["O", "4i", 0.3681, 0, 0.7905], ["N", "4i", 0.0539, 0, 0.8625], ["N", "4i", 0.2575, 0, 0.148]], "relaxed_in": "r²SCAN", "starting_structure": "a calculated one, made by putting other elements into a structure from the Materials Project or the Crystallography Open Database and relaxing it with the learned potential PET-OMat"}, "values": {"electron_mass_mₑ": 1.2, "electron_masses_by_direction_mₑ": {"along b": 0.56, "at 20° from [101]": 2.2, "at 16° from [10−1]": 5.6}, "electron_density_of_states_mass_mₑ": 2.7, "effective_density_of_conduction_states_at_300_K_per_cm3": 1.1e+20, "conduction_bottom_at": "near k = (0.21, 0, 0.21)", "distance_to_the_next_conduction_band_eV": 0.39, "hole_mass_mₑ": 2.3, "hole_masses_by_direction_mₑ": {"along b": 1.4, "at 13° from c": 2.5, "at 13° from the normal to the bc plane": 5.1}, "hole_density_of_states_mass_mₑ": 5.9, "effective_density_of_valence_states_at_300_K_per_cm3": 3.6e+20, "valence_top_at": "near k = (0, 0.33, 0)", "distance_to_the_next_valence_band_eV": 0.06}, "ground_state": {"method": "r²SCAN", "program": "dft", "energy_above_hull_meV_per_atom": 41, "magnetic_order": "none"}, "notes_on_the_results": {"notes": ["HSE06 puts the valence top at zone-boundary point k = (1, 0, 0), so the holes' masses may differ from these."]}, "run_times": {"this_property": ["r²SCAN single point with band energies, 5 runs (12 atoms, 72 k-points): from 9 s (bands at 112 k-points) to 10 s (bands at 320 k-points) on 16 vCPUs (AMD EPYC), summing to 48 s.", "r²SCAN single point with band energies (12 atoms, 72 k-points, bands at 2 k-points): 11 s on 4 vCPUs (AMD EPYC).", "BoltzTraP2, band interpolation and Boltzmann transport (12 atoms, 5 bands, 628 irreducible k-points): 12 s on 4 vCPUs (AMD EPYC).", "Together these used 14 vCPU-minutes."]}}